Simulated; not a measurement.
{"formula": "RuIn3", "space_group": "P4_2/mnm", "property": "relaxed structure and ground state", "method": {"name": "r²SCAN+rVV10", "program": "dft", "in_general": "The crystal is relaxed with density functional theory in a plane-wave PAW code, using r²SCAN+rVV10, with spin. That is r²SCAN, a meta-GGA functional, with the nonlocal rVV10 term for dispersion forces. DFT starts from a learned potential's guess (PET-MAD or PET-OMat) where that lies near the starting structure, and from the starting structure too where the guess goes far. A few collinear magnetic orders are tried wherever a moment survives, and the relaxation keeps the starting symmetry unless such an order lowers it. All this is at 0 K, for perfectly ordered crystals, without zero-point energy, spin–orbit coupling or a Hubbard U."}, "structure": {"cell": {"a": 6.998, "c": 7.251}, "sites": [["Ru", "4f", 0.1555, 0.1555, 0], ["In", "4c", 0, 0.5, 0], ["In", "8j", 0.3448, 0.3448, 0.2631]], "relaxed_in": "r²SCAN+rVV10", "starting_structure": "a calculated one from the Materials Project", "before_relaxation": {"space_group": "P4_2/mnm", "cell": {"a": 7.029, "c": 7.314}, "sites": [["Ru", "4f", 0.1559, 0.1559, 0], ["In", "4c", 0, 0.5, 0], ["In", "8j", 0.3447, 0.3447, 0.2635]]}}, "values": {"volume_Å3_per_atom": 22.19, "density_g_per_cm3": 8.33, "formation_energy_eV_per_atom": -0.229, "cohesive_energy_eV_per_atom": 3.89, "band_gap_eV": 0.34, "least_direct_gap_eV": 0.76, "magnetic_order": "none"}, "notes_on_the_results": {"notes": ["Relaxed RuIn₃: space group P4_2/mnm, 16 atoms in the primitive cell, 22.19 Å³ per atom, 8.33 g/cm³", "Neighbours: Ru has 8 In (2 at 2.64, 2 at 2.67 and 4 at 2.77 Å) and 1 Ru at 3.08 Å. In1 has 2 Ru at 2.64 Å (180° apart) and 8 In (4 at 3.15 and 4 at 3.26 Å). In2 has 3 Ru (1 at 2.67 and 2 at 2.77 Å) and 6 In at 3.07 to 3.44 Å.", "Formation energy: −0.229 eV per atom, from hcp Ru (space group P6_3/mmc) and fcc In (space group Fm-3m).", "Magnetism: no moments survive from a start with parallel spins.", "Band gap (r²SCAN+rVV10): 0.34 eV, indirect, from a point near k = (0.44, 0.43, 0.5) to a point near k = (0, 0, 0.4). The least direct gap is 0.76 eV, at a point near k = (0.4, 0.4, 0). Here k is in the reciprocal axes of the conventional cell."]}, "run_times": {"this_calculation": ["r²SCAN+rVV10 single point, 3 runs (16 atoms): from 14 s (36 k-points, spin-polarised) to 26 s (128 k-points) on 4 vCPUs, summing to 59 s.", "r²SCAN+rVV10 relaxation (16 atoms, 48 k-points, 4 steps): 12 s on 4 vCPUs (Intel Xeon 6975P-C).", "r²SCAN+rVV10 single point with band energies, 3 runs (16 atoms, 108 k-points): from 26 s (bands at 20 k-points) to 59 s (bands at 60 k-points) on 4 vCPUs, summing to 2.2 min.", "Together these used 14 vCPU-minutes."]}}